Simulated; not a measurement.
{"step": "SiH3Cl* → SiH2Cl* + H*", "covered_by": "F*, 18 in the cell, or 14.5 a nm²", "face": "tetragonal MoSi₂(112)", "about": "Part of a network of reactions for the thermal atomic layer deposition of MoSi2 on itself. The slab was cut from the crystal at rev-vdW-DF2's lattice (a = 3.215, c = 7.867 Å), and is 8.3 Å thick, with its lowest 57% of atoms held and Si outermost. In rev-vdW-DF2 it had the lowest surface energy of 19 endings of 9 low-index faces that aren't polar, each in its smallest cell, at chemical potentials midway between those of the film's equilibria with its two neighbouring solids. In rev-vdW-DF2's tests of this slab with Cl, CO and an adatom, a finer k-mesh than the energies' moved an energy of adsorption by up to 0.02 eV (1.8%), a wider cell (where the site was the same) by 0.03 eV (2.3%), and more held layers by 0.09 eV (7.4%), where the percentages are of those energies' mean size. Its outer atoms shift off their symmetric places, in patterns that lie within 0.02 eV a cell of one another. The film is taken to be this form of the crystal, though it may grow in another, or be amorphous.", "method": "Plane-wave PAW DFT in our DFT code. rev-vdW-DF2 made the structures and vibrations, from starts that learned potentials proposed, and r²SCAN+rVV10, optB88-vdW and RPBE are single points on those structures. optB88-vdW is close kin to rev-vdW-DF2, so their agreement shows little. RPBE has no dispersion, so it binds large fragments too weakly, to the slab and to each other. A star marks what is adsorbed. Energies are electronic, with no zero-point energy unless they say so. PET-MAD ran with D3 dispersion. The slab is Mo24Si60, with its lowest 48 atoms held, in a cell of 1.24 nm² by 25 Å, with a dipole correction. Its k-mesh is 2×2 shifted for structures and 3×3 for energies, which are extrapolated from a Gaussian smearing of 0.2 eV. Each energy had a search for lower electronic states. rev-vdW-DF2's also tested for a magnet, and the other methods have spin only where it found one. In a bond or a structure the slab's atoms are marked (s) and the layer's (l), and z is from the slab's highest atom under the layer alone. Atoms count as bonded within 1.22 times the sum of their covalent radii plus 0.1 Å, and hollows of different stacking aren't told apart. Wavenumbers are with the slab held still, so by the reduced mass the stretch of a bond to one of its atoms is too low, by up to about half where that atom is much the lighter. The layer is held still too, so the stretch of a heavy atom's bond to one of its light atoms can be several times too low. The layer's copies are spectators, and whatever the equation names is added to them. Every structure has that same count, which stay whole on the slab but are arranged anew, and its energy is taken against the layer alone, as its own search arranged it, which needn't be the lowest way. What is added can squeeze the spectators into the rest of a small cell, which can cost more than on a wide face at this coverage. Only a metal atom that is added, bare or in a complex, may bond to spectators, and not if one of its ligands is their like. Any other bond to one counts as another species, and so as another step. Whether such a layer would form, or last at a process's temperature, isn't tested here. Each reactant and product is at its lowest found, in a cell of its own with the whole layer. But SiH3Cl* was sought by landing the free molecule, so a lower form may lie behind a barrier. A path may pass through such a form, and the values still count from the given one.", "the_layer_alone_in_rev-vdW-DF2": {"copies_by_their_bonds": {"F to 1 Si": 13, "F to 1 Mo and 1 Si": 3, "F to 2 Si": 2}, "it_rebuilds_the_face": "It moves atoms of the slab by up to about 1.5 Å."}, "search": "The learned potential PET-MAD began 18 scans and 40 guesses with the bonds half made, tried tops in 112 further arrangements of the spectators, and refined the lowest. DFT tried 2 of its lowest paths, and a lower one may exist. Moves between sites, of the spectators too, are taken to be faster than the step.", "known_errors": ["Against 15 barriers of small molecules on Ru, Rh, Ir and NiAl, derived from measurements (three are those of functionals that match molecular beams, one of them RPBE), the mean absolute error was 0.41 eV (46% of the mean size) in rev-vdW-DF2, 0.50 (55%) in r²SCAN+rVV10, 0.35 (39%) in optB88-vdW and 0.16 (18%) in RPBE. On average rev-vdW-DF2 put the 7 from the gas 0.56 eV (77%) too low, the 5 splittings on the surface 0.29 eV (31%) too low and the 3 recombinations 0.28 eV (22%) too high. In rev-vdW-DF2, 29 differences between them of over 0.2 eV (0.87 on average) were 58% off, and 86% had the right sign. So rev-vdW-DF2 missed our pass mark (0.2 eV and 25%, with differences under 50% off and 85% right in sign). RPBE met it. Trends between faces are barely tested. No measured case had a halogen, a precursor or a large ligand, or was on Mo or a silicide.", "That check is of clean faces. Among spectators only two values were checked, water's binding among O on Ru and CO's barrier to burning among O on Rh (with 0.44 of a layer, against the measured 0.5), and the mean absolute error was 0.18 eV (20% of the mean size) in rev-vdW-DF2, 0.33 (37%) in r²SCAN+rVV10, 0.18 (21%) in optB88-vdW and 0.27 (30%) in RPBE. These are too few for a pass.", "A lower arrangement may exist. A fragment that is no step's reactant has seldom had such a start.", "Of 161 random states and tops on covered faces, a search twice as long from another seed found one lower by over 0.1 eV for 29 (18%), by 1.12 eV at most, and only a higher one for 25. It found one for 1 of the 2 that had none.", "In 14 random cases with no spin in the narrower cells, VASP's r²SCAN+rVV10 gave the saddles' heights over their two ends within 0.008 eV of this program's on average (1.0% of their mean size), and 0.04 eV at worst."], "outcome": "The top is a saddle that was converged on DFT's forces, with a negative curvature along its mode. DFT relaxations from its two sides gave the structures before and after it. Those could stop at 0.05 eV/Å, so either may be a shelf and no true minimum.", "top_above_the_reactants_eV": {"covered": {"rev-vdW-DF2": 1.39, "r²SCAN+rVV10": 1.44, "optB88-vdW": 1.44, "RPBE": 1.82, "range": "0.43 eV, 28% of their mean size (0.05 eV without RPBE)"}, "clean": {"rev-vdW-DF2": 0.33, "r²SCAN+rVV10": 0.36, "optB88-vdW": 0.41, "RPBE": 0.34}}, "top_above_the_free_molecule_eV": {"covered": {"rev-vdW-DF2": 1.04, "r²SCAN+rVV10": 0.92, "optB88-vdW": 0.98, "RPBE": 2.14, "range": "1.22 eV, 96% of their mean size (0.12 eV without RPBE)", "signs": "agree"}, "clean": {"rev-vdW-DF2": -0.01, "r²SCAN+rVV10": 0.01, "optB88-vdW": 0.01, "RPBE": 0.48}}, "top_above_the_products_eV": {"covered": {"rev-vdW-DF2": 1.38, "r²SCAN+rVV10": 1.57, "optB88-vdW": 1.41, "RPBE": 1.28, "range": "0.29 eV, 21% of their mean size (0.19 eV without RPBE)"}, "clean": {"rev-vdW-DF2": 1.41, "r²SCAN+rVV10": 1.6, "optB88-vdW": 1.49, "RPBE": 1.44}}, "reaction_energy_eV": {"covered": {"rev-vdW-DF2": 0.01, "r²SCAN+rVV10": -0.13, "optB88-vdW": 0.03, "RPBE": 0.54, "range": "0.67 eV, 377% of their mean size (0.16 eV without RPBE)", "signs": "differ, but only by RPBE's"}, "clean": {"rev-vdW-DF2": -1.08, "r²SCAN+rVV10": -1.24, "optB88-vdW": -1.08, "RPBE": -1.09}}, "rise_of_the_top_from_the_clean_face_eV": {"rev-vdW-DF2": 1.05, "r²SCAN+rVV10": 0.91, "optB88-vdW": 0.97, "RPBE": 1.66, "range": "0.75 eV, 65% of their mean size (0.14 eV without RPBE)", "signs": "agree"}, "rates": {"about": "By transition-state theory, at kT/h over the highest in free energy of the top and the two sides, with no tunnelling, diffusion or count of equivalent paths. Where two fragments meet, a constant is per site, and is to be multiplied by both coverages. The adsorbate's atoms vibrate harmonically on a rigid slab, with imaginary modes and those under 50 cm⁻¹ raised to that, which understates the entropy of what is loosely bound. They leave out the layer's own vibrations and the entropy of its arrangements.", "°C": [200, 300, 400], "forward": {"rev-vdW-DF2_zero_point_change_to_the_top_eV": -0.05, "rev-vdW-DF2_prefactor_over_the_top_at_300_°C_per_s": "1.3e+12", "log10_rate_constant_per_s": {"rev-vdW-DF2": [-2.2, 0.3, 2.1], "r²SCAN+rVV10": [-2.7, -0.1, 1.7], "optB88-vdW": [-2.7, -0.1, 1.7], "RPBE": [-6.8, -3.5, -1.1], "range": [4.6, 3.8, 3.2], "range_without_RPBE": [0.5, 0.4, 0.4]}}, "backward": {"rev-vdW-DF2_zero_point_change_to_the_top_eV": -0.04, "rev-vdW-DF2_prefactor_over_the_top_at_300_°C_per_s": "1.8e+13", "log10_rate_constant_per_s": {"rev-vdW-DF2": [-1.1, 1.5, 3.3], "r²SCAN+rVV10": [-3.1, -0.2, 1.8], "optB88-vdW": [-1.4, 1.2, 3.0], "RPBE": [0.0, 2.3, 4.0], "range": [3.1, 2.5, 2.2], "range_without_RPBE": [2.0, 1.7, 1.5]}}, "from_the_gas": {"about": "Of an ideal gas that is trapped at every collision, and then either leaves or takes this step, on 15 sites a nm². It assumes a free way to where the path begins, which may be a ready hole in the layer, so the real chance may be orders of magnitude lower.", "collisions_per_site_and_s_at_10_Pa": [9900.0, 9000.0, 8300.0], "log10_chance_per_collision_if_the_way_in_is_free": {"rev-vdW-DF2": [-14.6, -12.5, -11.0], "r²SCAN+rVV10": [-13.3, -11.4, -10.1], "optB88-vdW": [-13.9, -12.0, -10.6], "RPBE": [-26.3, -22.2, -19.2], "range": [13.0, 10.8, 9.1], "range_without_RPBE": [1.3, 1.1, 0.9]}}}, "in_rev-vdW-DF2": {"apart": {"SiH3Cl*": "it lies clear of the slab", "H*": "H to 1 Mo and 1 Si", "SiH2Cl*": "Si to 1 Si"}, "along_the_path": {"before": {"eV_against_the_top_on_the_structures_mesh": -0.83, "parting_Si1–H3_Å": 1.56, "bonded": "H to 1 Si"}, "top": {"eV_against_the_top_on_the_structures_mesh": 0.0, "parting_Si1–H3_Å": 2.0, "bonded": "Si to 1 Si; H to 1 Si"}, "after": {"eV_against_the_top_on_the_structures_mesh": -1.04, "parting_Si1–H3_Å": 2.91, "bonded": "Si to 1 Si; H to 1 Mo and 1 Si"}}, "at_the_top": {"bonds_to_the_slab_Å": {"Si1–Si(s)": [2.64], "H3–Si(s)": [1.56]}, "own_bonds_Å": {"Si1–H2": 1.48, "Si1–H4": 1.48, "Si1–Cl5": 2.05}, "bader_charge_e": -0.16, "bader_charges_e": {"Si1": 2.27, "H2": -0.59, "H3": -0.56, "H4": -0.58, "Cl5": -0.7}, "work_function_eV": {"the_layer_alone": 6.87, "with_it": 6.21}, "wavenumbers_cm-1": "824i 52 56 99 107 239 458 530 658 739 776 878 1823 2188 2227", "to_the_nearest_spectators_Å": ["Si1–F(l) 2.91", "Si1–F(l) 3.05", "Cl5–F(l) 3.22"], "structure_Å": "Si1 0.00 0.00 1.98; H2 0.17 1.37 2.51; H3 0.87 0.84 0.38; H4 0.99 -1.00 2.45; Cl5 -1.91 -0.65 2.34; Si(s) 0.36 -0.22 -0.63; F(l) -1.63 1.38 -0.01; F(l) 1.57 -1.53 -0.13; F(l) -2.23 -2.67 -0.15"}}, "notes": ["The two faces' tops are bound in unlike ways, so their difference includes a change of path.", "In RPBE the reactant lies above the free molecule at this structure, so barriers and rates from that state mean little there."], "doubts": ["Some of these results are doubtful; see the notes after them."], "notes_on_the_results": {"doubts": ["SiH3Cl*, with the layer, moves an atom of the slab by about 1.41 Å, so it doesn't simply lie on the face as that was cut.", "H*, with the layer, moves an atom of the slab by about 1.55 Å, so it doesn't simply lie on the face as that was cut.", "SiH2Cl*, with the layer, moves an atom of the slab by about 1.34 Å, so it doesn't simply lie on the face as that was cut.", "In rev-vdW-DF2 1 of 5 starts of SiH2Cl* on the clean face didn't stay as they were. The lowest of those became SiHCl* + H*, 0.42 eV below the given state, which may be short-lived.", "The top, with the layer, moves an atom of the slab by about 1.57 Å, so it doesn't simply lie on the face as that was cut."]}, "run_times": ["a search for a fragment's layers with the learned potential PET-MAD (113 atoms): 2,383 s on 16 vCPUs (AMD EPYC).", "anneals by molecular dynamics, and relaxations with a learned potential, and not DFT (102 atoms): 85 s on one shared H100.", "relaxations with a learned potential, and not DFT (102 atoms): 3 s on one shared H100.", "rev-vdW-DF2 relaxation of a slab in our DFT code, 5 runs (102 atoms): 80 to 291 s each on 16 vCPUs (AMD EPYC, Intel Xeon).", "rev-vdW-DF2 single point on a slab in our DFT code, with a search for lower electronic states, 3 runs (102 to 107 atoms): 19 to 439 s each on 16 vCPUs (AMD EPYC, Intel Xeon).", "a search for a fragment's poses with the learned potential PET-MAD (89 atoms): 198 s on 16 vCPUs (AMD EPYC).", "a search for a step's saddles with the learned potential PET-MAD, 2 runs (89 to 107 atoms): 973 to 1,829 s each on 16 vCPUs (AMD EPYC).", "a search for a fragment's poses among spectators with the learned potential PET-MAD (107 atoms): 824 s on 16 vCPUs (Intel Xeon).", "rev-vdW-DF2 search for a saddle and its ends in our DFT code, with the learned potential PET-MAD choosing the steps (107 atoms): 603 s on 16 vCPUs (AMD EPYC).", "r²SCAN+rVV10 single point on a slab in our DFT code, with a search for lower electronic states, 2 runs (102 to 107 atoms): 132 to 142 s each on 16 vCPUs (AMD EPYC).", "optB88-vdW single point on a slab in our DFT code, with a search for lower electronic states, 2 runs (102 to 107 atoms): 37 to 73 s each on 16 vCPUs (AMD EPYC).", "RPBE single point on a slab in our DFT code, with a search for lower electronic states, 2 runs (102 to 107 atoms): 23 to 53 s each on 16 vCPUs (AMD EPYC).", "rev-vdW-DF2 force constants of an adsorbate by finite differences in our DFT code (107 atoms): 452 s on 16 vCPUs (Intel Xeon)."]}